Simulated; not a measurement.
{"formula": "Sr2Mg5In3", "space_group": "Ibam", "property": "plasma frequency and Fermi velocity", "method": {"name": "r²SCAN", "program": "The DFT code and BoltzTraP2 26.3.1", "known_error": "In our tests on 28 metals, its plasma frequencies missed the measured ones by 13% in the median and were mostly too high, most of all in the magnets Fe and FeSn, at 1.7 and 2.6 times the measured."}, "notes": ["BoltzTraP2 interpolated the bands from 3215 irreducible k-points. The sums over the Fermi surface are at 300 K, without spin–orbit coupling. The plasma frequency is Drude's, unscreened. All electrons are taken to have one mean free path λ, which isn't calculated. Correlations that make electrons heavier are left out."], "values": {"plasma_frequency_eV": 3.33, "rms_fermi_velocity_1e5_m_per_s": 4.91, "resistivity_times_mean_free_path_1e-16_ohm_m2": 23.4, "lowest_plasma_frequency_eV": 2.84, "highest_plasma_frequency_eV": 3.59, "resistivity_times_mean_free_path_along_best_axis_1e-16_ohm_m2": 20.9, "resistivity_times_mean_free_path_along_worst_axis_1e-16_ohm_m2": 29.9}, "structure": {"cell": {"a": 12.693, "b": 13.298, "c": 6.717}, "sites": [["Sr", "8j", 0.2472, 0.1252, 0], ["Mg", "4a", 0, 0, 0.25], ["Mg", "8g", 0, 0.2507, 0.25], ["Mg", "8j", 0.1415, 0.3831, 0], ["In", "4b", 0.5, 0, 0.25], ["In", "8j", 0.137, 0.8703, 0]], "relaxed_in": "r²SCAN", "starting_structure": "a calculated one from the Alexandria database"}, "ground_state": {"method": "r²SCAN", "program": "dft", "energy_above_hull_meV_per_atom": 50, "magnetic_order": "none"}, "notes_on_the_results": {"notes": ["The plasma frequency is 3.59 eV along c, 3.51 along a and 2.84 along b, with a root mean square of 3.33. On their own k-mesh, these sums have 0.50 states per eV and atom at the Fermi level.", "The resistivity times λ is 20.9 × 10⁻¹⁶ Ω m² along c, 21.2 along a and 29.9 along b, with a harmonic mean of 23.4."]}, "run_times": {"this_property": ["r²SCAN single point with band energies, 12 runs (20 atoms, 81 k-points): from 11 s (bands at 31 k-points) to 3.5 min (bands at 1,607 k-points) on 16 vCPUs, summing to 15 min.", "BoltzTraP2, band interpolation and Boltzmann transport, 5 runs (20 atoms, 8 bands): from 3 s (31 irreducible k-points) to 8 s (1,220 irreducible k-points) on 4 vCPUs (Intel Xeon), summing to 22 s.", "BoltzTraP2, band interpolation and Boltzmann transport (20 atoms, 8 bands, 3,215 irreducible k-points): 31 s on 32 vCPUs (Intel Xeon).", "Together these used 4.2 vCPU-hours."]}}